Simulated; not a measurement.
{"formula": "SiC", "crystal": "3C-SiC", "space_group": "F-43m", "property": "how much a point defect lowers the lattice thermal conductivity", "of": {"defect": "Ni on C's site", "site": "4c (0.25, 0.25, 0.25)", "charge": 2, "unpaired_electrons": 0, "guest's_distance_from_that_site_in_r²SCAN_Å": 1.36, "masses_amu": {"Ni": 58.7, "C": 12.0}, "1e20_per_cm3_as_percent_of_the_atoms": 0.1}, "series": ["Defects on C's site in 3C-SiC, at a charge of +2, as scatterers of heat", "Ni on C's site in 3C-SiC, at each charge, as a scatterer of heat", "Ni on C's site in different crystals, at a charge of +2, as a scatterer of heat"], "method": {"programs": "VASP 6.6.1 for the forces, phono3py 4.13 for three-phonon scattering and the Boltzmann equation, FourPhonon 1.3 for four-phonon scattering, and our own scripts for the sum over the three lowest branches, isotope scattering (by Tamura's formula), relaxations, force constants and T-matrix", "steps": ["The defect's spin and starting structure were taken from a separate search of ours in VASP, among several structures.", "It was relaxed in r²SCAN in supercells of 64 and 216 sites, and from r²SCAN's structure in HSE06 and in PBEsol in 64, each at that method's own lattice constants, in a uniform background charge. Since one k-point can distort a defect in the small supercell, r²SCAN relaxed it there with 4 symmetric ones, and the force that one alone then leaves was taken out of the other two methods' relaxations. Its distances and stretching constants are given for the large supercell in r²SCAN, and for the small one in the other two.", "In each of those, force constants were calculated for the guest and its first neighbours, and for any far-moved or spin-bearing atoms and their neighbours, by moves of ±0.02 Å, with symmetry used for equivalent atoms. In r²SCAN's small supercell that was done for the nearest 20 atoms, out to about the second neighbours, and every method takes the outer ones' part from there. HSE06 and PBEsol take the change from the small supercell to the large one from r²SCAN. Further out, to about 8 Å, the change in the force constants comes from the defect's strain and the pure crystal's third-order constants.", "Each phonon's rate of scattering is the T-matrix's, which holds to all orders for one defect in an endless crystal (after Mingo and others, 2010). It's averaged over the defect's orientations, multiplied by the concentration, and added to the phonon's other rates. A rate that is given for a frequency is a weighted mean over the phonons within about 12% of it, each scaled to it as the fourth power (or within about 20% and as the square, for the pure crystal's). So near a sharp resonance it can be far from the rate at that very frequency. Mass and bonds interfere, so their separate parts don't add up to the whole. A resonance here is a frequency at which one scattering channel's phase shift rises through an odd multiple of π/2, where that channel scatters as strongly as it can. It may be sharp or very broad, and is counted only if the shift goes on by at least 0.1π before it falls back. The shifts are found with the crystal's spectrum smoothed over about 0.2% of its highest frequency, so a resonance that needs a sharper feature of that spectrum, such as a flat band's edge, isn't counted. In 200 tests on coarser grids of frequencies and wavevectors, 96% gave the same result within 3%. In the others the lowest resonance moved by up to 60%, or was found on only one grid.", "The pure crystal was relaxed in each method, at 0 K and with no thermal expansion. HSE06's was relaxed in r²SCAN with the hybrid's change in the forces and stress added, as found in a supercell of 64 atoms.", "Its harmonic force constants come from moving each atom by ±0.02 Å, in r²SCAN in a supercell of 216 atoms. HSE06's and PBEsol's are those, plus the method's own difference from r²SCAN in 64 atoms. Each supercell has one k-point, away from Γ, and a cutoff of 420 eV. The dipoles' long-range part has VASP's Born charges in PBEsol, and the electronic permittivity in r²SCAN from our DFT code. It's multiplied by 1.02 in HSE06 and 0.92 in PBEsol, as fitted to their distant force constants.", "Its third- and fourth-order constants were fitted to the forces in small, randomly shaken supercells, in r²SCAN and in PBEsol. HSE06 has no fit of its own. It takes r²SCAN's, with the third order multiplied by 1.02, the ratio of the two methods' cubic forces in one shaken supercell.", "The conductivity is the lattice's alone, with three-phonon, four-phonon and natural isotope scattering, and is a mean over directions unless one is named. Relaxation times were summed over a mesh of 29,791 wavevectors, except in the three lowest branches, which our own script summed over 6,000 distinct ones that crowd towards Γ. There the three- and four-phonon rates are interpolated, with the three-phonon ones near Γ calculated on meshes two and four times as fine. For longer waves than were calculated, both are taken to fall as the square of the frequency. What the full solution of the Boltzmann equation adds to the relaxation times' result was taken from a mesh of 9,261 wavevectors, and the tunnelling between branches was added."], "known_error": "This method missed our pass mark against measurements at 300 K. For 11 impurities that give few free carriers, r²SCAN's added thermal resistivity is typically off by a factor of 1.6, either way, where the mark was 1.5. The worst three are off by 2.5 to 3, and the conductivity itself typically by 22%. Of 21 pairs of their samples that differ clearly, 15 are in the right order. A twelfth impurity gave no result. It's much worse for dopants that give free carriers. For five in Si, 3C-SiC and GaN, the measured added resistivity is typically four times r²SCAN's, and can be far more, probably because the carriers' own scattering is left out. So these values aren't those of a crystal with that many free carriers. The change in the force constants is cut off beyond the nearest atoms, in every method alike. Against r²SCAN's own forces for a frozen sound wave, on ten dopants, that put the bonds' part of the scattering off by about 10% in the middle of the acoustic band, and by a typical factor of 1.5 (2.7 at worst) at the lowest frequencies tested, either way. Against published calculations of 12 defects, r²SCAN's added resistivity is within 40% for nine. For three shallow dopants it's about two to four times smaller than theirs, which we haven't explained."}, "results": {"r²SCAN": {"mean_conductivity_at_300_K_without_free_carriers_W_per_m_K": {"pure": 477, "1e17 per cm³": 474, "1e18 per cm³": 450, "1e19 per cm³": 334, "1e20 per cm³": 152, "1e21 per cm³": 46.6}, "defects_per_cm3_that_lower_it_by": {"a tenth": 2e+18, "half": 3.2e+19}, "with_1e20_defects_per_cm3": {"fall_at_300_K_percent": 68, "added_thermal_resistivity_at_300_K_m_K_per_kW": 4.5, "conductivity_at_300_K_with_part_of_the_scattering_W_per_m_K": {"the change of mass alone": 243, "the change of the bonds alone": 185}, "other_conductivities_W_per_m_K": {"at 200 K": {"pure": 921, "with_defects": 205}, "at 400 K": {"pure": 317, "with_defects": 125}, "at 600 K": {"pure": 190, "with_defects": 94.0}, "with boundaries that limit free paths to 20 nm, at 300 K": {"pure": 37.9, "with_defects": 26.6}, "with boundaries that limit free paths to 100 nm, at 300 K": {"pure": 115, "with_defects": 50.8}, "with boundaries that limit free paths to 1000 nm, at 300 K": {"pure": 282, "with_defects": 75.8}}, "below_which_half_of_the_heat_is_carried_by_relaxation_times_at_300_K": {"frequency_THz": {"pure": 5.7}, "free_path_nm": {"pure": 470}}, "mean_scattering_rates_of_phonons_at_300_K_per_ns": {"2 THz": {"by_the_defects": 1.0, "by_their_mass_alone": 0.2, "by_their_bonds_alone": 0.58, "in_the_pure_crystal": 1.9}, "3 THz": {"by_the_defects": 21, "by_their_mass_alone": 1.2, "by_their_bonds_alone": 4.7, "in_the_pure_crystal": 9.2}, "4 THz": {"by_the_defects": 170, "by_their_mass_alone": 5.4, "by_their_bonds_alone": 42, "in_the_pure_crystal": 8.1}, "6 THz": {"by_the_defects": 240, "by_their_mass_alone": 75, "by_their_bonds_alone": 87, "in_the_pure_crystal": 25}, "8 THz": {"by_the_defects": 170, "by_their_mass_alone": 130, "by_their_bonds_alone": 160, "in_the_pure_crystal": 28}, "12 THz": {"by_the_defects": 150, "by_their_mass_alone": 49, "by_their_bonds_alone": 130, "in_the_pure_crystal": 100}}}, "lowest_resonance": {"frequency_THz": 3.6}, "the_guest's_neighbours": [{"to": "3 Si", "distance_Å": 2.12, "stretching_constant_eV_per_Å2": 10.5}, {"to": "3 C", "distance_Å": 2.14, "stretching_constant_eV_per_Å2": 3.9}, {"to": "1 Si", "distance_Å": 3.38, "stretching_constant_eV_per_Å2": -1.7}], "C's_neighbours_in_the_pure_crystal": [{"to": "4 Si", "distance_Å": 1.89, "stretching_constant_eV_per_Å2": 10.0}], "principal_stiffnesses_against_moving_that_atom_alone_eV_per_Å2": {"Ni": [10.4, 18.3, 18.3], "C in the pure crystal": [25.4, 25.4, 25.4]}}, "HSE06": {"mean_conductivity_at_300_K_without_free_carriers_W_per_m_K": {"pure": 517, "1e17 per cm³": 513, "1e18 per cm³": 483, "1e19 per cm³": 350, "1e20 per cm³": 157, "1e21 per cm³": 48.3}, "defects_per_cm3_that_lower_it_by": {"a tenth": 1.7e+18, "half": 2.8e+19}, "with_1e20_defects_per_cm3": {"fall_at_300_K_percent": 70, "added_thermal_resistivity_at_300_K_m_K_per_kW": 4.4, "conductivity_at_300_K_with_part_of_the_scattering_W_per_m_K": {"the change of mass alone": 256, "the change of the bonds alone": 189}, "other_conductivities_W_per_m_K": {"at 200 K": {"pure": 986, "with_defects": 211}, "at 400 K": {"pure": 344, "with_defects": 129}, "at 600 K": {"pure": 207, "with_defects": 97.4}, "with boundaries that limit free paths to 20 nm, at 300 K": {"pure": 39.1, "with_defects": 27.3}, "with boundaries that limit free paths to 100 nm, at 300 K": {"pure": 121, "with_defects": 52.1}, "with boundaries that limit free paths to 1000 nm, at 300 K": {"pure": 305, "with_defects": 77.8}}, "below_which_half_of_the_heat_is_carried_by_relaxation_times_at_300_K": {"frequency_THz": {"pure": 5.8}, "free_path_nm": {"pure": 510}}, "mean_scattering_rates_of_phonons_at_300_K_per_ns": {"2 THz": {"by_the_defects": 0.97, "by_their_mass_alone": 0.2, "by_their_bonds_alone": 0.56, "in_the_pure_crystal": 1.9}, "3 THz": {"by_the_defects": 15, "by_their_mass_alone": 1.3, "by_their_bonds_alone": 4.6, "in_the_pure_crystal": 8.5}, "4 THz": {"by_the_defects": 230, "by_their_mass_alone": 5.4, "by_their_bonds_alone": 43, "in_the_pure_crystal": 7.4}, "6 THz": {"by_the_defects": 230, "by_their_mass_alone": 75, "by_their_bonds_alone": 94, "in_the_pure_crystal": 22}, "8 THz": {"by_the_defects": 170, "by_their_mass_alone": 120, "by_their_bonds_alone": 160, "in_the_pure_crystal": 28}, "12 THz": {"by_the_defects": 150, "by_their_mass_alone": 47, "by_their_bonds_alone": 130, "in_the_pure_crystal": 91}}}, "lowest_resonance": {"frequency_THz": 3.8}, "the_guest's_neighbours": [{"to": "3 C", "distance_Å": 2.12, "stretching_constant_eV_per_Å2": 4.3}, {"to": "3 Si", "distance_Å": 2.12, "stretching_constant_eV_per_Å2": 10.4}, {"to": "1 Si", "distance_Å": 3.4, "stretching_constant_eV_per_Å2": -1.6}], "C's_neighbours_in_the_pure_crystal": [{"to": "4 Si", "distance_Å": 1.88, "stretching_constant_eV_per_Å2": 10.5}], "principal_stiffnesses_against_moving_that_atom_alone_eV_per_Å2": {"Ni": [11.3, 17.8, 17.8], "C in the pure crystal": [26.1, 26.1, 26.1]}}, "PBEsol": {"mean_conductivity_at_300_K_without_free_carriers_W_per_m_K": {"pure": 463, "1e17 per cm³": 459, "1e18 per cm³": 434, "1e19 per cm³": 315, "1e20 per cm³": 140, "1e21 per cm³": 43.3}, "defects_per_cm3_that_lower_it_by": {"a tenth": 1.8e+18, "half": 2.8e+19}, "with_1e20_defects_per_cm3": {"fall_at_300_K_percent": 70, "added_thermal_resistivity_at_300_K_m_K_per_kW": 5.0, "conductivity_at_300_K_with_part_of_the_scattering_W_per_m_K": {"the change of mass alone": 233, "the change of the bonds alone": 169}, "other_conductivities_W_per_m_K": {"at 200 K": {"pure": 892, "with_defects": 190}, "at 400 K": {"pure": 306, "with_defects": 114}, "at 600 K": {"pure": 182, "with_defects": 85.8}, "with boundaries that limit free paths to 20 nm, at 300 K": {"pure": 37.5, "with_defects": 26.0}, "with boundaries that limit free paths to 100 nm, at 300 K": {"pure": 113, "with_defects": 49.1}, "with boundaries that limit free paths to 1000 nm, at 300 K": {"pure": 279, "with_defects": 72.4}}, "below_which_half_of_the_heat_is_carried_by_relaxation_times_at_300_K": {"frequency_THz": {"pure": 5.5}, "free_path_nm": {"pure": 510}}, "mean_scattering_rates_of_phonons_at_300_K_per_ns": {"2 THz": {"by_the_defects": 1.3, "by_their_mass_alone": 0.24, "by_their_bonds_alone": 0.71, "in_the_pure_crystal": 2.6}, "3 THz": {"by_the_defects": 36, "by_their_mass_alone": 1.5, "by_their_bonds_alone": 6.1, "in_the_pure_crystal": 8.7}, "4 THz": {"by_the_defects": 100, "by_their_mass_alone": 6.8, "by_their_bonds_alone": 67, "in_the_pure_crystal": 7.2}, "6 THz": {"by_the_defects": 210, "by_their_mass_alone": 100, "by_their_bonds_alone": 110, "in_the_pure_crystal": 25}, "8 THz": {"by_the_defects": 160, "by_their_mass_alone": 95, "by_their_bonds_alone": 140, "in_the_pure_crystal": 32}, "12 THz": {"by_the_defects": 160, "by_their_mass_alone": 52, "by_their_bonds_alone": 130, "in_the_pure_crystal": 100}}}, "lowest_resonance": {"frequency_THz": 3.5}, "the_guest's_neighbours": [{"to": "3 C", "distance_Å": 2.11, "stretching_constant_eV_per_Å2": 4.4}, {"to": "3 Si", "distance_Å": 2.14, "stretching_constant_eV_per_Å2": 9.7}, {"to": "1 Si", "distance_Å": 3.45, "stretching_constant_eV_per_Å2": -1.3}], "C's_neighbours_in_the_pure_crystal": [{"to": "4 Si", "distance_Å": 1.89, "stretching_constant_eV_per_Å2": 10.1}], "principal_stiffnesses_against_moving_that_atom_alone_eV_per_Å2": {"Ni": [9.6, 17.4, 17.4], "C in the pure crystal": [24.3, 24.3, 24.3]}}}, "agreement": "At 300 K, 1e20 of these defects per cm³ lower the mean conductivity by 68% in r²SCAN, 70% in HSE06 and 70% in PBEsol. So the methods agree closely on the added resistivity, whose largest value is 1.13 times the smallest. Beside that of the C that it replaces, the guest's mean stiffness is 38% lower in r²SCAN, 40% lower in HSE06 and 39% lower in PBEsol. In every method the change of the bonds alone scatters more than that of mass. The lowest resonance is at 3.6 THz in r²SCAN, 3.8 THz in HSE06 and 3.5 THz in PBEsol.", "structure": {"host": {"cell_in_Å": {"r²SCAN": {"a": 4.354}, "HSE06": {"a": 4.344}, "PBEsol": {"a": 4.358}}, "sites_in_r²SCAN": [["Si", "4a", 0.0, 0.0, 0.0], ["C", "4c", 0.25, 0.25, 0.25]], "starting_structure": "a measured one from the Crystallography Open Database"}, "the_guest's_place_in_r²SCAN_as_fractions_of_the_cell": [0.43, 0.43, 0.43], "nearby_atoms_in_r²SCAN_in_Å_from_the_guest_with_x_along_a_and_y_in_the_plane_of_a_and_b": [["Ni", 0.0, 0.0, 0.0], ["Si", 0.39, 0.39, -2.05], ["Si", 0.39, -2.05, 0.4], ["Si", -2.05, 0.39, 0.4], ["C", 1.41, 1.41, -0.77], ["C", 1.41, -0.77, 1.41], ["C", -0.77, 1.41, 1.41], ["Si", 2.55, 0.31, 0.31], ["Si", 0.31, 0.31, 2.55], ["Si", 0.31, 2.55, 0.31]]}, "notes": {"on all the methods": ["These values are for this defect alone, spread at random, with no clusters or precipitates. The higher concentrations may be far more than the crystal can dissolve.", "A charged defect comes with free carriers or with other defects that balance its charge, and their own scattering is left out, as is any heat that carriers conduct. For a shallow dopant, the free carriers can scatter more than the dopant does.", "The charge's pull on the ions is included only within the supercell. In 16 tests in r²SCAN, carrying it on to 11 Å by Coulomb's law typically raised the added resistivity by about 10% (from −4 to +21%), so it's probably a little low here, unless other charges screen that pull. The rates at the lowest frequencies typically rose by half, and at most nearly threefold, while some others fell. In 56 more tests it moved the lowest resonance by over 10% in about a tenth, and at most by a factor of two.", "In r²SCAN the guest has moved 1.4 Å off the site of the C that it replaces, so it isn't a plain substitution, and is more like an interstitial beside a vacancy.", "Spin–orbit coupling is left out.", "In r²SCAN, the added resistivity at 1e20 per cm³ changes by 7.2% without the finest mesh of wavevectors, by relaxation times, and by 0.48% if the second neighbours' own force constants come from the strain alone.", "In the small supercell, one k-point leaves a force of up to 0.13 eV/Å in r²SCAN on the structure that was relaxed with several. So the defect feels its periodic images strongly there, and the other methods' differences from r²SCAN are less sure.", "The pure crystal's own force constants and scattering rates were calculated once beforehand, in 93 core-hours, which the runs below leave out.", "VASP prints its BRMIX warning once in a charged cell's first, rough run, since that starts from neutral atoms' density. That one is harmless."]}, "run_times": ["r²SCAN relaxation in VASP, 2 runs (64 to 216 atoms): 654 to 1,592 s each on 32 vCPUs (AMD EPYC).", "r²SCAN relaxation in VASP (64 atoms): 141 s on 16 vCPUs (Intel Xeon).", "r²SCAN force constants in VASP (64 atoms): 770 s on 16 vCPUs (AMD EPYC).", "the change in the force constants, and the supercell's stability, 4 runs: 1 to 2 s each on 4 vCPUs (AMD EPYC).", "r²SCAN force constants in VASP, 4 runs (216 atoms): 2,607 to 3,673 s each on 32 vCPUs (AMD EPYC).", "the T-matrix, and the Boltzmann equation in phono3py, 3 runs: 297 to 373 s each on 16 vCPUs (AMD EPYC, Intel Xeon).", "the scattering's phase shifts, for any resonances, 3 runs: 86 to 109 s each on 16 vCPUs (AMD EPYC).", "HSE06 relaxation in VASP (64 atoms): 468 s on 16 vCPUs (Intel Xeon).", "HSE06 force constants in VASP (64 atoms): 2,461 s on 16 vCPUs (Intel Xeon).", "PBEsol relaxation in VASP (64 atoms): 59 s on 16 vCPUs (AMD EPYC).", "PBEsol force constants in VASP (64 atoms): 335 s on 16 vCPUs (AMD EPYC)."]}